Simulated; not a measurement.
{"material": "amorphous Zr₀.₉Si₀.₁O₂ on Ga₂AsP", "family": "amorphous insulators on silicon, germanium and other cubic channels", "design": {"channel": "Ga2AsP", "host": "Zr", "guest": "Si", "share": 0.1, "nitrogen": 0}, "what": "one periodic stack of amorphous Zr₀.₉Si₀.₁O₂ and Ga₂AsP(001), with two interfaces", "formula": "Ga48Zr36As20O92P20Si4", "method": "A stack is periodic, with two abrupt interfaces on Ga₂AsP(001), and has no native oxide, interlayer, hydrogen or fixed charge. Both of the channel's faces end in Ga. The insulator has just enough extra anions to take the electrons of the faces' cut bonds. The channel is an unstrained, ordered cell of eight atoms, and not a random alloy. The insulator was melted and quenched between the faces by the learned potential PET-MAD, with every mass set to 25 u, under restraints that keep the channel whole, its back bonds free of anions, the anions apart and the film unpolarised. Then r²SCAN relaxed it for up to about eight steps at one k-point, with the channel's inner planes held, and lined up the two sides by the potentials at their atoms. The insulator's edges are medians over 6 cells of the glass alone, which PET-MAD quenched and r²SCAN relaxed. They are from PBE0 with 1/ε∞ of exact exchange, in one snapshot of PET-MAD's zero-point and 300 K vibrations. The channel's edges are HSE06's at r²SCAN's lattice, with the valence edge raised as spin–orbit coupling raises r²SCAN's. The code is our DFT code, but for the channel's lattice and spin–orbit shift and the glass's ε∞, which are VASP's.", "check_against_measurements": {"summary": "This method failed its check, against internal photoemission from one group on 12 channels and photoemission from seven groups on silicon. Between channels, a change in the insulator's conduction edge over the channel's valence edge was 0.68 eV off (root mean square), where 0.5 was allowed and predicting no change gives 0.70. A change of insulator was 0.69 eV off for electrons, against 0.64, and 0.87 for holes, against 0.92. Without silica, both were about twice as far off as predicting no change. Against internal photoemission, the conduction edges of insulators other than silica lay 0.5 eV too low on silicon, on average, and 0.5 eV too high on germanium. Barriers for holes were 0.7 eV too high on average, and Al₂O₃'s and HfO₂'s on silicon 0.9 to 2.3 eV too high. Nine of the alloy channels weren't compared, SiGe among them. The channel's gap, which the barrier for electrons subtracts, is unchecked, as are the density, the permittivity and the bonds.", "properties": {}}, "caveats": ["The potential feels no long-range field, and it sets where the ions near the interface end up, and so the interface's dipole. Melting eight pairs again in r²SCAN moved their mean barriers by up to 0.7 eV, and the standard errors leave that out.", "A stack has a gap if r²SCAN gives it over 0.3 eV at its one k-point. The others are averaged in, and the mean is unsound if they are the majority.", "By our own rule, a cell is partly crystallised if its cations' strongest Bragg peak is over half a perfect crystal's. Glassy ones have 0.15 to 0.4 of it, and some lie between.", "The hybrid's gaps of these glasses can miss those of real films by about 2 eV either way. Silica's is 9.9 eV against a measured 8.9 (Afanas'ev and Stesmans, 2000)."], "this_stack": {"electron_barrier_ev": 1.014, "hole_barrier_ev": 2.871, "r2scan_gap_at_one_k_point_ev": 1.924}, "mean_of_all_stacks": {"electron_barrier_ev": 1.263, "hole_barrier_ev": 2.621, "percent_with_a_gap": 100.0}, "partly_crystallised": false, "strongest_bragg_peak_of_the_cations": 0.205, "mean_atom_of_the_channel_faces": {"bonds_to_insulator_anions": 2.062, "bonds_to_insulator_cations": 0.0, "bonds_along_the_face": 0.0, "share_with_under_four_bonds": 0.062}, "largest_force_left_ev_angstrom": 0.075, "quench_ps": 14.4, "structure_from_learned_potential": {"lattice_angstrom": [[11.115, 0.0, 0.0], [0.0, 11.115, 0.0], [0.0, 0.0, 29.898]], "sites_fractional": [["Ga", 0.0012, 0.0096, 0.4667], ["Ga", 0.2112, 0.2489, 0.4654], ["Ga", 0.0035, 0.5342, 0.4654], ["Ga", 0.2324, 0.7343, 0.4722], ["Ga", 0.51, 0.0193, 0.468], ["Ga", 0.7329, 0.2177, 0.4644], ["Ga", 0.5286, 0.5403, 0.4592], ["Ga", 0.7246, 0.7532, 0.4822], ["P", 0.1142, 0.3874, 0.4184], ["As", 0.3675, 0.1348, 0.4235], ["P", 0.131, 0.8803, 0.4235], ["As", 0.3628, 0.6238, 0.4188], ["P", 0.631, 0.3768, 0.4242], ["As", 0.8722, 0.1191, 0.4143], ["P", 0.6186, 0.8751, 0.4223], ["As", 0.8603, 0.6421, 0.42], ["Ga", 0.0027, 0.2525, 0.3718], ["Ga", 0.2475, 0.0019, 0.3741], ["Ga", 0.0044, 0.7537, 0.3745], ["Ga", 0.2425, 0.4958, 0.3709], ["Ga", 0.5023, 0.2539, 0.3745], ["Ga", 0.7388, 0.9929, 0.3718], ["Ga", 0.5029, 0.7516, 0.3734], ["Ga", 0.7519, 0.5044, 0.3727], ["P", 0.125, 0.125, 0.3253], ["As", 0.375, 0.375, 0.3253], ["P", 0.125, 0.625, 0.3253], ["As", 0.375, 0.875, 0.3253], ["P", 0.625, 0.125, 0.3253], ["As", 0.875, 0.375, 0.3253], ["P", 0.625, 0.625, 0.3253], ["As", 0.875, 0.875, 0.3253], ["Ga", 0.0044, 0.0, 0.2788], ["Ga", 0.2456, 0.25, 0.2788], ["Ga", 0.0044, 0.5, 0.2788], ["Ga", 0.2456, 0.75, 0.2788], ["Ga", 0.5044, 0.0, 0.2788], ["Ga", 0.7456, 0.25, 0.2788], ["Ga", 0.5044, 0.5, 0.2788], ["Ga", 0.7456, 0.75, 0.2788], ["P", 0.125, 0.375, 0.2324], ["As", 0.375, 0.125, 0.2324], ["P", 0.125, 0.875, 0.2324], ["As", 0.375, 0.625, 0.2324], ["P", 0.625, 0.375, 0.2324], ["As", 0.875, 0.125, 0.2324], ["P", 0.625, 0.875, 0.2324], ["As", 0.875, 0.625, 0.2324], ["Ga", 0.0044, 0.25, 0.1859], ["Ga", 0.2456, 0.0, 0.1859], ["Ga", 0.0044, 0.75, 0.1859], ["Ga", 0.2456, 0.5, 0.1859], ["Ga", 0.5044, 0.25, 0.1859], ["Ga", 0.7456, 0.0, 0.1859], ["Ga", 0.5044, 0.75, 0.1859], ["Ga", 0.7456, 0.5, 0.1859], ["P", 0.125, 0.125, 0.1394], ["As", 0.375, 0.375, 0.1394], ["P", 0.125, 0.625, 0.1394], ["As", 0.375, 0.875, 0.1394], ["P", 0.625, 0.125, 0.1394], ["As", 0.875, 0.375, 0.1394], ["P", 0.625, 0.625, 0.1394], ["As", 0.875, 0.875, 0.1394], ["Ga", 0.0081, 0.0008, 0.0936], ["Ga", 0.2516, 0.2432, 0.0953], ["Ga", 0.005, 0.5027, 0.0923], ["Ga", 0.2488, 0.7517, 0.0893], ["Ga", 0.5121, 0.9912, 0.0921], ["Ga", 0.7441, 0.2523, 0.0905], ["Ga", 0.5099, 0.4954, 0.0909], ["Ga", 0.7574, 0.7374, 0.0919], ["P", 0.1395, 0.3768, 0.0525], ["As", 0.3769, 0.1179, 0.047], ["P", 0.1292, 0.8888, 0.0427], ["As", 0.3846, 0.622, 0.0409], ["P", 0.6317, 0.3793, 0.0415], ["As", 0.8904, 0.1327, 0.0467], ["P", 0.6375, 0.8615, 0.0452], ["As", 0.8814, 0.6171, 0.0401], ["Ga", 0.0239, 0.2667, 0.0025], ["Ga", 0.2234, 0.0453, 0.9949], ["Ga", 0.0054, 0.7649, 0.997], ["Ga", 0.2799, 0.4619, 0.0014], ["Ga", 0.4886, 0.2588, 0.0026], ["Ga", 0.7939, 0.9694, 0.0093], ["Ga", 0.5397, 0.7162, 0.993], ["Ga", 0.752, 0.5051, 0.9799], ["O", 0.5764, 0.6981, 0.8564], ["O", 0.4624, 0.8519, 0.7912], ["O", 0.2576, 0.8516, 0.8686], ["O", 0.5428, 0.4829, 0.8804], ["O", 0.3739, 0.1489, 0.5833], ["O", 0.0803, 0.1541, 0.49], ["O", 0.1138, 0.7095, 0.9526], ["Zr", 0.7654, 0.0339, 0.5485], ["Zr", 0.8916, 0.1293, 0.7177], ["O", 0.4732, 0.2152, 0.7482], ["Zr", 0.6058, 0.8832, 0.8383], ["O", 0.7743, 0.286, 0.762], ["Si", 0.3483, 0.0125, 0.5666], ["O", 0.486, 0.9854, 0.879], ["O", 0.0325, 0.4677, 0.7903], ["O", 0.6694, 0.866, 0.5286], ["Zr", 0.3851, 0.2627, 0.8188], ["O", 0.9926, 0.8737, 0.5968], ["O", 0.2938, 0.3961, 0.8611], ["Zr", 0.0418, 0.5741, 0.7298], ["Zr", 0.76, 0.6718, 0.7528], ["Zr", 0.1414, 0.9902, 0.7214], ["Zr", 0.9784, 0.7572, 0.5479], ["Zr", 0.74, 0.3917, 0.6961], ["O", 0.7072, 0.7044, 0.6909], ["O", 0.6901, 0.4201, 0.5434], ["O", 0.7144, 0.9341, 0.6151], ["O", 0.3397, 0.7426, 0.5183], ["O", 0.3588, 0.3312, 0.6847], ["O", 0.8441, 0.7597, 0.862], ["O", 0.8416, 0.6661, 0.5988], ["O", 0.1172, 0.183, 0.6688], ["O", 0.3447, 0.0852, 0.8096], ["O", 0.4529, 0.3915, 0.5869], ["Zr", 0.3613, 0.7214, 0.762], ["Zr", 0.6145, 0.3338, 0.5947], ["Si", 0.1544, 0.6, 0.6224], ["Zr", 0.8423, 0.9563, 0.9098], ["Zr", 0.2162, 0.2721, 0.7214], ["O", 0.1636, 0.1497, 0.8653], ["O", 0.9793, 0.9622, 0.859], ["O", 0.8522, 0.5064, 0.7301], ["O", 0.9245, 0.1027, 0.5805], ["O", 0.2642, 0.3554, 0.7788], ["O", 0.6396, 0.0992, 0.4929], ["Zr", 0.3019, 0.0255, 0.8733], ["Zr", 0.7484, 0.6188, 0.8824], ["O", 0.7112, 0.2096, 0.8809], ["Zr", 0.2013, 0.51, 0.8206], ["O", 0.9148, 0.1208, 0.9207], ["O", 0.7302, 0.0718, 0.6983], ["O", 0.7433, 0.5599, 0.8079], ["O", 0.3838, 0.5968, 0.8186], ["Zr", 0.2241, 0.3011, 0.9156], ["Zr", 0.864, 0.4183, 0.8024], ["Si", 0.4904, 0.3075, 0.706], ["O", 0.1194, 0.2304, 0.5879], ["O", 0.1838, 0.4643, 0.9509], ["O", 0.9018, 0.2459, 0.8341], ["O", 0.2829, 0.1008, 0.726], ["O", 0.0581, 0.3538, 0.894], ["O", 0.9267, 0.3718, 0.5919], ["O", 0.2047, 0.9921, 0.5653], ["O", 0.8639, 0.5979, 0.9372], ["Zr", 0.8702, 0.2882, 0.9081], ["O", 0.1832, 0.4516, 0.6168], ["Zr", 0.5533, 0.977, 0.9416], ["O", 0.3821, 0.2084, 0.8879], ["O", 0.9816, 0.002, 0.6854], ["O", 0.7107, 0.3798, 0.9376], ["Zr", 0.7128, 0.1581, 0.8136], ["O", 0.5356, 0.17, 0.9522], ["Zr", 0.4946, 0.7901, 0.5439], ["O", 0.9356, 0.3715, 0.967], ["Zr", 0.2758, 0.7789, 0.9272], ["Zr", 0.6176, 0.0594, 0.6508], ["Zr", 0.0756, 0.0224, 0.6132], ["O", 0.9519, 0.4312, 0.5113], ["O", 0.1507, 0.186, 0.9706], ["O", 0.5897, 0.0402, 0.7921], ["O", 0.6576, 0.1514, 0.5893], ["O", 0.4299, 0.7043, 0.7042], ["O", 0.1995, 0.9322, 0.6572], ["Zr", 0.2933, 0.3153, 0.5791], ["Zr", 0.0284, 0.1127, 0.8218], ["O", 0.4135, 0.909, 0.5992], ["O", 0.3748, 0.6439, 0.9047], ["O", 0.7541, 0.9936, 0.8483], ["O", 0.0676, 0.6168, 0.6667], ["O", 0.7181, 0.4462, 0.6327], ["O", 0.556, 0.7122, 0.5998], ["Zr", 0.9848, 0.2526, 0.5395], ["O", 0.4474, 0.8294, 0.9611], ["O", 0.933, 0.7209, 0.7598], ["O", 0.7211, 0.0308, 0.9592], ["O", 0.8234, 0.1998, 0.5164], ["O", 0.3756, 0.3504, 0.9696], ["O", 0.0769, 0.6321, 0.5784], ["O", 0.5839, 0.6576, 0.4969], ["O", 0.2694, 0.6864, 0.6301], ["O", 0.2764, 0.978, 0.9415], ["Zr", 0.5677, 0.3033, 0.9019], ["O", 0.0849, 0.671, 0.491], ["O", 0.1968, 0.6247, 0.762], ["O", 0.5592, 0.2804, 0.83], ["O", 0.2878, 0.8707, 0.7327], ["O", 0.7241, 0.8227, 0.7855], ["O", 0.4858, 0.9719, 0.686], ["O", 0.9115, 0.9278, 0.5103], ["Zr", 0.4372, 0.0158, 0.7527], ["O", 0.0656, 0.1655, 0.7561], ["Zr", 0.8338, 0.5074, 0.561], ["Zr", 0.7101, 0.7532, 0.6277], ["Zr", 0.0309, 0.5284, 0.9199], ["O", 0.5812, 0.2512, 0.6659], ["O", 0.8613, 0.465, 0.8699], ["Zr", 0.0418, 0.3316, 0.6425], ["O", 0.0655, 0.9392, 0.7811], ["O", 0.5725, 0.4222, 0.7208], ["O", 0.8609, 0.0545, 0.7806], ["O", 0.8806, 0.281, 0.6778], ["O", 0.2567, 0.3283, 0.5166], ["O", 0.6394, 0.6221, 0.9596], ["O", 0.0933, 0.4045, 0.704], ["O", 0.8414, 0.6632, 0.5169], ["Si", 0.4665, 0.6006, 0.8656], ["Zr", 0.9004, 0.873, 0.8064], ["O", 0.6659, 0.8658, 0.9081], ["Zr", 0.3493, 0.8258, 0.6601], ["O", 0.4282, 0.9738, 0.5214], ["O", 0.1124, 0.5968, 0.8668], ["O", 0.8985, 0.8754, 0.9712]]}, "structure_after_r2scan": {"lattice_angstrom": [[11.115, 0.0, 0.0], [0.0, 11.115, 0.0], [0.0, 0.0, 29.898]], "sites_fractional": [["Ga", 0.9971, 0.0066, 0.4659], ["Ga", 0.2087, 0.246, 0.4659], ["Ga", 0.0016, 0.5297, 0.4646], ["Ga", 0.2297, 0.7314, 0.4712], ["Ga", 0.505, 0.0167, 0.468], ["Ga", 0.7281, 0.2175, 0.4641], ["Ga", 0.5249, 0.5365, 0.4593], ["Ga", 0.7221, 0.7528, 0.4804], ["P", 0.1137, 0.3855, 0.4184], ["As", 0.3648, 0.1344, 0.4235], ["P", 0.1293, 0.8794, 0.4233], ["As", 0.3614, 0.6223, 0.4183], ["P", 0.6285, 0.3765, 0.4236], ["As", 0.869, 0.1194, 0.4144], ["P", 0.6153, 0.8747, 0.422], ["As", 0.8592, 0.6405, 0.4196], ["Ga", 0.0015, 0.2511, 0.3718], ["Ga", 0.2461, 0.001, 0.3739], ["Ga", 0.0039, 0.7526, 0.3744], ["Ga", 0.2414, 0.4948, 0.3706], ["Ga", 0.5012, 0.2526, 0.3743], ["Ga", 0.7372, 0.9923, 0.3717], ["Ga", 0.5018, 0.75, 0.3731], ["Ga", 0.7502, 0.5034, 0.3724], ["P", 0.125, 0.125, 0.3253], ["As", 0.375, 0.375, 0.3253], ["P", 0.125, 0.625, 0.3253], ["As", 0.375, 0.875, 0.3253], ["P", 0.625, 0.125, 0.3253], ["As", 0.875, 0.375, 0.3253], ["P", 0.625, 0.625, 0.3253], ["As", 0.875, 0.875, 0.3253], ["Ga", 0.0044, 0.0, 0.2788], ["Ga", 0.2456, 0.25, 0.2788], ["Ga", 0.0044, 0.5, 0.2788], ["Ga", 0.2456, 0.75, 0.2788], ["Ga", 0.5044, 0.0, 0.2788], ["Ga", 0.7456, 0.25, 0.2788], ["Ga", 0.5044, 0.5, 0.2788], ["Ga", 0.7456, 0.75, 0.2788], ["P", 0.125, 0.375, 0.2324], ["As", 0.375, 0.125, 0.2324], ["P", 0.125, 0.875, 0.2324], ["As", 0.375, 0.625, 0.2324], ["P", 0.625, 0.375, 0.2324], ["As", 0.875, 0.125, 0.2324], ["P", 0.625, 0.875, 0.2324], ["As", 0.875, 0.625, 0.2324], ["Ga", 0.0044, 0.25, 0.1859], ["Ga", 0.2456, 0.0, 0.1859], ["Ga", 0.0044, 0.75, 0.1859], ["Ga", 0.2456, 0.5, 0.1859], ["Ga", 0.5044, 0.25, 0.1859], ["Ga", 0.7456, 0.0, 0.1859], ["Ga", 0.5044, 0.75, 0.1859], ["Ga", 0.7456, 0.5, 0.1859], ["P", 0.125, 0.125, 0.1394], ["As", 0.375, 0.375, 0.1394], ["P", 0.125, 0.625, 0.1394], ["As", 0.375, 0.875, 0.1394], ["P", 0.625, 0.125, 0.1394], ["As", 0.875, 0.375, 0.1394], ["P", 0.625, 0.625, 0.1394], ["As", 0.875, 0.875, 0.1394], ["Ga", 0.0068, 0.0019, 0.0934], ["Ga", 0.2497, 0.2439, 0.095], ["Ga", 0.0043, 0.5031, 0.092], ["Ga", 0.2481, 0.7515, 0.0892], ["Ga", 0.5104, 0.9918, 0.0918], ["Ga", 0.7434, 0.2523, 0.0905], ["Ga", 0.5091, 0.4962, 0.0908], ["Ga", 0.7556, 0.7375, 0.0918], ["P", 0.136, 0.3754, 0.0516], ["As", 0.3737, 0.1171, 0.0463], ["P", 0.1269, 0.888, 0.0427], ["As", 0.3815, 0.6203, 0.0406], ["P", 0.6292, 0.3782, 0.041], ["As", 0.8866, 0.1312, 0.0459], ["P", 0.633, 0.859, 0.0451], ["As", 0.8779, 0.616, 0.0391], ["Ga", 0.0186, 0.2649, 0.0015], ["Ga", 0.219, 0.0437, 0.9946], ["Ga", 0.0002, 0.7663, 0.9973], ["Ga", 0.2781, 0.4593, 0.0006], ["Ga", 0.4846, 0.2584, 0.0019], ["Ga", 0.7873, 0.9679, 0.009], ["Ga", 0.5345, 0.7159, 0.9922], ["Ga", 0.7449, 0.5035, 0.9793], ["O", 0.5625, 0.6973, 0.8563], ["O", 0.4487, 0.8492, 0.7912], ["O", 0.2503, 0.8464, 0.8689], ["O", 0.537, 0.4833, 0.8795], ["O", 0.3688, 0.1434, 0.584], ["O", 0.076, 0.153, 0.4892], ["O", 0.1063, 0.7051, 0.9528], ["Zr", 0.7581, 0.0304, 0.5476], ["Zr", 0.8774, 0.1234, 0.7166], ["O", 0.4606, 0.2096, 0.7468], ["Zr", 0.5939, 0.8797, 0.8377], ["O", 0.7613, 0.2785, 0.7601], ["Si", 0.3428, 0.0072, 0.5669], ["O", 0.4754, 0.9839, 0.8785], ["O", 0.0177, 0.4649, 0.7898], ["O", 0.6663, 0.8637, 0.5273], ["Zr", 0.3737, 0.2596, 0.8187], ["O", 0.9824, 0.8694, 0.5955], ["O", 0.2862, 0.3939, 0.8605], ["Zr", 0.0289, 0.5713, 0.7293], ["Zr", 0.7455, 0.6693, 0.7512], ["Zr", 0.1284, 0.9849, 0.7212], ["Zr", 0.9737, 0.7521, 0.5462], ["Zr", 0.727, 0.3867, 0.6949], ["O", 0.6962, 0.6967, 0.6886], ["O", 0.6803, 0.4145, 0.5412], ["O", 0.7039, 0.9293, 0.6138], ["O", 0.3352, 0.7385, 0.5179], ["O", 0.3431, 0.3228, 0.6833], ["O", 0.8256, 0.7504, 0.8589], ["O", 0.8345, 0.6563, 0.5978], ["O", 0.1036, 0.178, 0.668], ["O", 0.3324, 0.0822, 0.8091], ["O", 0.4438, 0.3883, 0.5869], ["Zr", 0.3469, 0.7177, 0.7629], ["Zr", 0.6047, 0.3274, 0.5927], ["Si", 0.1479, 0.5961, 0.6222], ["Zr", 0.831, 0.9561, 0.9098], ["Zr", 0.2008, 0.2669, 0.7212], ["O", 0.1506, 0.1443, 0.8644], ["O", 0.9654, 0.9558, 0.8585], ["O", 0.8395, 0.5017, 0.7281], ["O", 0.9183, 0.0987, 0.5791], ["O", 0.2498, 0.3492, 0.7786], ["O", 0.6355, 0.0968, 0.4918], ["Zr", 0.2913, 0.0213, 0.8727], ["Zr", 0.7329, 0.6088, 0.8806], ["O", 0.701, 0.206, 0.8804], ["Zr", 0.1867, 0.5035, 0.8203], ["O", 0.9052, 0.1202, 0.9197], ["O", 0.7178, 0.0666, 0.6958], ["O", 0.7267, 0.5546, 0.8042], ["O", 0.3704, 0.5931, 0.8195], ["Zr", 0.2137, 0.2977, 0.9147], ["Zr", 0.8485, 0.4125, 0.8], ["Si", 0.476, 0.2994, 0.7037], ["O", 0.1109, 0.2268, 0.5877], ["O", 0.1786, 0.4598, 0.9508], ["O", 0.8919, 0.2401, 0.8327], ["O", 0.2698, 0.0956, 0.7252], ["O", 0.0497, 0.3575, 0.8918], ["O", 0.9183, 0.3684, 0.5904], ["O", 0.1987, 0.9878, 0.565], ["O", 0.8544, 0.5883, 0.9341], ["Zr", 0.8608, 0.2875, 0.907], ["O", 0.1731, 0.4478, 0.6172], ["Zr", 0.5436, 0.9765, 0.9414], ["O", 0.3679, 0.2039, 0.8875], ["O", 0.9695, 0.9964, 0.6849], ["O", 0.7012, 0.3757, 0.9377], ["Zr", 0.7008, 0.153, 0.8132], ["O", 0.5267, 0.1687, 0.9511], ["Zr", 0.4905, 0.7857, 0.5425], ["O", 0.9308, 0.3687, 0.9656], ["Zr", 0.2683, 0.777, 0.9281], ["Zr", 0.6032, 0.0523, 0.6488], ["Zr", 0.067, 0.0163, 0.6123], ["O", 0.9449, 0.4271, 0.5097], ["O", 0.1465, 0.1848, 0.9696], ["O", 0.577, 0.037, 0.7916], ["O", 0.6492, 0.1453, 0.5879], ["O", 0.4175, 0.7004, 0.7053], ["O", 0.1884, 0.9273, 0.6569], ["Zr", 0.2856, 0.3101, 0.5805], ["Zr", 0.0158, 0.1059, 0.8212], ["O", 0.4074, 0.9037, 0.5994], ["O", 0.3658, 0.6395, 0.9062], ["O", 0.7428, 0.9902, 0.8475], ["O", 0.0628, 0.6159, 0.6669], ["O", 0.707, 0.4371, 0.6312], ["O", 0.5524, 0.7058, 0.5976], ["Zr", 0.9793, 0.2488, 0.5385], ["O", 0.4393, 0.829, 0.9613], ["O", 0.9196, 0.7165, 0.7584], ["O", 0.7114, 0.0307, 0.9597], ["O", 0.8179, 0.1965, 0.516], ["O", 0.3743, 0.3506, 0.9682], ["O", 0.0711, 0.629, 0.578], ["O", 0.5797, 0.6577, 0.4949], ["O", 0.2636, 0.6824, 0.6292], ["O", 0.2664, 0.9744, 0.9409], ["Zr", 0.5595, 0.3013, 0.9018], ["O", 0.0812, 0.6686, 0.4898], ["O", 0.1836, 0.6193, 0.7626], ["O", 0.5472, 0.2767, 0.8298], ["O", 0.2742, 0.8659, 0.7325], ["O", 0.7102, 0.8203, 0.7838], ["O", 0.4736, 0.9655, 0.6861], ["O", 0.9079, 0.9233, 0.5089], ["Zr", 0.4242, 0.0117, 0.7525], ["O", 0.0527, 0.1592, 0.755], ["Zr", 0.8248, 0.502, 0.5587], ["Zr", 0.7046, 0.7478, 0.626], ["Zr", 0.0279, 0.5297, 0.9216], ["O", 0.5651, 0.2421, 0.6636], ["O", 0.8331, 0.4519, 0.866], ["Zr", 0.029, 0.3268, 0.642], ["O", 0.0526, 0.9344, 0.7809], ["O", 0.5588, 0.4142, 0.7179], ["O", 0.8479, 0.049, 0.7794], ["O", 0.8679, 0.2749, 0.6763], ["O", 0.2545, 0.323, 0.5176], ["O", 0.6327, 0.6209, 0.9583], ["O", 0.079, 0.4, 0.7033], ["O", 0.8355, 0.6605, 0.5158], ["Si", 0.4543, 0.5984, 0.8658], ["Zr", 0.8862, 0.8668, 0.8058], ["O", 0.6556, 0.867, 0.9079], ["Zr", 0.3395, 0.8223, 0.6608], ["O", 0.4235, 0.97, 0.5215], ["O", 0.1018, 0.5941, 0.8666], ["O", 0.8922, 0.8748, 0.9704]]}, "definitions": "The barrier for holes is the channel's valence edge less the insulator's, and that for electrons is the insulator's conduction edge less the channel's. By our own rule, the glass's valence edge passes over one filled level for every 20 anions, which in oxides usually puts it 0.2 to 0.7 eV under the highest, and with nitrogen can put it further. Its conduction edge passes over up to as many empty levels that are spread over fewer than ten atoms.", "run_times": ["r²SCAN and HSE06 on the channel's crystal in our DFT code (8 atoms): 49 s on 16 vCPUs (AMD EPYC).", "melt, quench and vibrations of the glass with PET-MAD, 6 runs (99 atoms): 1,009 to 1,249 s each on 4 vCPUs (Intel Xeon).", "r²SCAN relaxation of the glass in our DFT code, 6 runs (99 atoms): 98 to 351 s each on 16 vCPUs (AMD EPYC, Intel Xeon).", "levels of the glass in our DFT code, once with HSE06 and twice with dielectric-dependent PBE0, 6 runs (99 atoms): 183 to 368 s each on 16 vCPUs (AMD EPYC).", "melt and quench of the insulator on the channel with PET-MAD, 10 runs (220 atoms): 783 to 2,062 s each on 16 vCPUs (AMD EPYC, Intel Xeon).", "r²SCAN relaxation of the stack in our DFT code, 10 runs (220 atoms): 161 to 301 s each on 16 vCPUs (AMD EPYC)."]}